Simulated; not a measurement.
{"material": "amorphous Be₀.₇Sr₀.₃O₁ on GaN", "family": "amorphous insulators on GaN and silicon carbide", "design": {"channel": "GaN", "host": "Be", "guest": "Sr", "share": 0.3, "nitrogen": 0}, "what": "one periodic stack of amorphous Be₀.₇Sr₀.₃O₁ and GaN(0001), with two interfaces", "formula": "Be49Ga120Sr21H18N120O79", "method": "Quenched from the melt with the learned potential PET-MAD, and partly relaxed in r²SCAN with the channel's inner planes held. The barriers use this stack's line-up, HSE06 edges for the channel, and dielectric-dependent PBE0 edges for the vibrating glass. The channel is two mirrored halves, whose backs are capped with hydrogen and face each other across a gap.", "check_against_measurements": {"summary": "Barriers for holes were compared with 18 photoemission values from three groups, mostly of simple oxides on GaN. A change of insulator within one group's values was 0.63 eV off, against 1.03 eV for predicting no change, but among the metal oxides alone it was hardly better than predicting no change. Barriers for electrons failed the same check (1.6 eV off, no better than no change), and oxynitrides, the interface's own dipole and the other properties are unchecked.", "properties": {"barrier for holes": {"bar": "missed, with an error in a change of 0.63 eV, where 0.5 was allowed and predicting no change gives 1.03", "least_change_taken_as_resolved": "0.65 eV"}}, "failed": {"barrier for electrons": "an error in a change of 1.63 eV, against a bar of 0.50 and 1.60 for predicting no change"}}, "known_limit": "Against 12 measured cases on GaN and SiC, ten of this method's conduction edges were within about 0.8 eV, as often high as low. MgO's was about 3 eV too low, and that of an oxide of Al and Ti 1.5 eV too high. So a change in the barrier for electrons between insulators was no better than predicting none.", "caveats": ["By our own rule, a cell is partly crystallised if its cations' strongest Bragg peak is over half a perfect crystal's. Glassy ones have 0.15 to 0.4 of it, and some lie between.", "The hybrid's gaps of these glasses can miss those of real films by about 2 eV either way. Silica's is 9.9 eV against a measured 8.9 (Afanas'ev and Stesmans, 2000), and MgO's barriers on GaN are 2.3 eV for holes and 0.1 for electrons, against a measured 1.2 and 2.8 (Supardan and colleagues, 2019)."], "quench_ps": 14.1, "partly_crystallised": false, "strongest_bragg_peak_of_the_cations": 0.119, "barriers_ev": {"electrons": 1.513, "holes": 1.909}, "r2scan_gap_at_one_k_point_ev": 2.401, "largest_force_left_ev_angstrom": 0.111, "structure_from_learned_potential": {"lattice_angstrom": [[9.567, 5.524, 0.0], [-9.567, 5.524, 0.0], [0.0, 0.0, 47.087]], "sites_fractional": [["Ga", 0.9995, 0.5006, 0.5939], ["Ga", 0.1719, 0.8306, 0.5954], ["Ga", 0.001, 0.0019, 0.5979], ["Ga", 0.1691, 0.3337, 0.5945], ["Ga", 0.3278, 0.6614, 0.5952], ["Ga", 0.3279, 0.1627, 0.5982], ["Ga", 0.5005, 0.5013, 0.5926], ["Ga", 0.6637, 0.8304, 0.5976], ["Ga", 0.5056, 0.0073, 0.5942], ["Ga", 0.6704, 0.3348, 0.5947], ["Ga", 0.8301, 0.666, 0.5952], ["Ga", 0.8318, 0.1703, 0.5982], ["N", 0.1655, 0.6632, 0.5805], ["N", 0.3344, 0.0023, 0.5824], ["N", 0.1655, 0.1653, 0.582], ["N", 0.3323, 0.4991, 0.5806], ["N", 0.4973, 0.8314, 0.5834], ["N", 0.498, 0.3295, 0.5833], ["N", 0.6675, 0.6697, 0.5809], ["N", 0.8313, 0.0009, 0.5848], ["N", 0.6727, 0.1719, 0.5806], ["N", 0.8345, 0.5026, 0.5812], ["N", 0.0016, 0.8341, 0.584], ["N", 0.0007, 0.3323, 0.5827], ["Ga", 0.1667, 0.6663, 0.5399], ["Ga", 0.3335, 0.0008, 0.541], ["Ga", 0.1667, 0.166, 0.5409], ["Ga", 0.3327, 0.5, 0.5399], ["Ga", 0.4999, 0.8327, 0.5413], ["Ga", 0.4992, 0.3316, 0.5411], ["Ga", 0.6673, 0.6679, 0.5402], ["Ga", 0.8331, 0.0004, 0.5421], ["Ga", 0.6683, 0.1676, 0.5401], ["Ga", 0.8334, 0.5004, 0.5402], ["Ga", 0.0003, 0.8338, 0.5416], ["Ga", 0.9996, 0.3325, 0.5409], ["N", 0.0, 0.5, 0.5271], ["N", 0.1667, 0.8333, 0.5271], ["N", 0.0, 0.0, 0.5271], ["N", 0.1667, 0.3333, 0.5271], ["N", 0.3333, 0.6667, 0.5271], ["N", 0.3333, 0.1667, 0.5271], ["N", 0.5, 0.5, 0.5271], ["N", 0.6667, 0.8333, 0.5271], ["N", 0.5, 0.0, 0.5271], ["N", 0.6667, 0.3333, 0.5271], ["N", 0.8333, 0.6667, 0.5271], ["N", 0.8333, 0.1667, 0.5271], ["Ga", 0.0, 0.5, 0.4856], ["Ga", 0.1667, 0.8333, 0.4856], ["Ga", 0.0, 0.0, 0.4856], ["Ga", 0.1667, 0.3333, 0.4856], ["Ga", 0.3333, 0.6667, 0.4856], ["Ga", 0.3333, 0.1667, 0.4856], ["Ga", 0.5, 0.5, 0.4856], ["Ga", 0.6667, 0.8333, 0.4856], ["Ga", 0.5, 0.0, 0.4856], ["Ga", 0.6667, 0.3333, 0.4856], ["Ga", 0.8333, 0.6667, 0.4856], ["Ga", 0.8333, 0.1667, 0.4856], ["N", 0.1667, 0.6667, 0.472], ["N", 0.3333, 1.0, 0.472], ["N", 0.1667, 0.1667, 0.472], ["N", 0.3333, 0.5, 0.472], ["N", 0.5, 0.8333, 0.472], ["N", 0.5, 0.3333, 0.472], ["N", 0.6667, 0.6667, 0.472], ["N", 0.8333, 1.0, 0.472], ["N", 0.6667, 0.1667, 0.472], ["N", 0.8333, 0.5, 0.472], ["N", 0.0, 0.8333, 0.472], ["N", 1.0, 0.3333, 0.472], ["Ga", 0.1667, 0.6667, 0.4304], ["Ga", 0.3333, 1.0, 0.4304], ["Ga", 0.1667, 0.1667, 0.4304], ["Ga", 0.3333, 0.5, 0.4304], ["Ga", 0.5, 0.8333, 0.4304], ["Ga", 0.5, 0.3333, 0.4304], ["Ga", 0.6667, 0.6667, 0.4304], ["Ga", 0.8333, 1.0, 0.4304], ["Ga", 0.6667, 0.1667, 0.4304], ["Ga", 0.8333, 0.5, 0.4304], ["Ga", 0.0, 0.8333, 0.4304], ["Ga", 1.0, 0.3333, 0.4304], ["N", 0.0, 0.5, 0.4168], ["N", 0.1667, 0.8333, 0.4168], ["N", 0.0, 0.0, 0.4168], ["N", 0.1667, 0.3333, 0.4168], ["N", 0.3333, 0.6667, 0.4168], ["N", 0.3333, 0.1667, 0.4168], ["N", 0.5, 0.5, 0.4168], ["N", 0.6667, 0.8333, 0.4168], ["N", 0.5, 0.0, 0.4168], ["N", 0.6667, 0.3333, 0.4168], ["N", 0.8333, 0.6667, 0.4168], ["N", 0.8333, 0.1667, 0.4168], ["Ga", 0.0, 0.5, 0.3752], ["Ga", 0.1667, 0.8333, 0.3752], ["Ga", 0.0, 0.0, 0.3752], ["Ga", 0.1667, 0.3333, 0.3752], ["Ga", 0.3333, 0.6667, 0.3752], ["Ga", 0.3333, 0.1667, 0.3752], ["Ga", 0.5, 0.5, 0.3752], ["Ga", 0.6667, 0.8333, 0.3752], ["Ga", 0.5, 0.0, 0.3752], ["Ga", 0.6667, 0.3333, 0.3752], ["Ga", 0.8333, 0.6667, 0.3752], ["Ga", 0.8333, 0.1667, 0.3752], ["N", 0.1667, 0.6667, 0.3616], ["N", 0.3333, 1.0, 0.3616], ["N", 0.1667, 0.1667, 0.3616], ["N", 0.3333, 0.5, 0.3616], ["N", 0.5, 0.8333, 0.3616], ["N", 0.5, 0.3333, 0.3616], ["N", 0.6667, 0.6667, 0.3616], ["N", 0.8333, 1.0, 0.3616], ["N", 0.6667, 0.1667, 0.3616], ["N", 0.8333, 0.5, 0.3616], ["N", 0.0, 0.8333, 0.3616], ["N", 1.0, 0.3333, 0.3616], ["H", 0.3333, 1.0, 0.34], ["H", 0.1667, 0.1667, 0.34], ["H", 0.3333, 0.5, 0.34], ["H", 0.5, 0.8333, 0.34], ["H", 0.6667, 0.6667, 0.34], ["H", 0.6667, 0.1667, 0.34], ["H", 0.8333, 0.5, 0.34], ["H", 0.0, 0.8333, 0.34], ["H", 1.0, 0.3333, 0.34], ["Ga", 0.9979, 0.4997, 0.9994], ["Ga", 0.166, 0.8439, 0.9998], ["Ga", 0.0018, 0.0024, 0.0021], ["Ga", 0.1689, 0.3302, 0.9997], ["Ga", 0.3278, 0.6611, 0.9988], ["Ga", 0.3451, 0.1686, 0.9994], ["Ga", 0.5072, 0.4984, 0.9989], ["Ga", 0.6619, 0.8238, 0.9977], ["Ga", 0.499, 0.9956, 0.9999], ["Ga", 0.6742, 0.3345, 0.9989], ["Ga", 0.8425, 0.6771, 0.0014], ["Ga", 0.8348, 0.1633, 0.0014], ["N", 0.1638, 0.6698, 0.012], ["N", 0.3372, 0.0017, 0.0141], ["N", 0.1767, 0.17, 0.0132], ["N", 0.3371, 0.4982, 0.0122], ["N", 0.4957, 0.8268, 0.0127], ["N", 0.5083, 0.3343, 0.0136], ["N", 0.6683, 0.6643, 0.0137], ["N", 0.8282, 0.9942, 0.0137], ["N", 0.6676, 0.1652, 0.0131], ["N", 0.8362, 0.5032, 0.013], ["N", 0.0049, 0.8406, 0.0165], ["N", 0.003, 0.3346, 0.0138], ["Ga", 0.1663, 0.6675, 0.0543], ["Ga", 0.3337, 0.0003, 0.0551], ["Ga", 0.1687, 0.1674, 0.055], ["Ga", 0.3344, 0.5, 0.0544], ["Ga", 0.4997, 0.8323, 0.0544], ["Ga", 0.5012, 0.3337, 0.0549], ["Ga", 0.6667, 0.6666, 0.0548], ["Ga", 0.8318, 0.9983, 0.055], ["Ga", 0.6663, 0.1665, 0.0548], ["Ga", 0.8336, 0.5003, 0.0549], ["Ga", 0.001, 0.8342, 0.0564], ["Ga", 0.0007, 0.3339, 0.0552], ["N", 0.0, 0.5, 0.0687], ["N", 0.1667, 0.8333, 0.0687], ["N", 0.0, 0.0, 0.0687], ["N", 0.1667, 0.3333, 0.0687], ["N", 0.3333, 0.6667, 0.0687], ["N", 0.3333, 0.1667, 0.0687], ["N", 0.5, 0.5, 0.0687], ["N", 0.6667, 0.8333, 0.0687], ["N", 0.5, 0.0, 0.0687], ["N", 0.6667, 0.3333, 0.0687], ["N", 0.8333, 0.6667, 0.0687], ["N", 0.8333, 0.1667, 0.0687], ["Ga", 0.0, 0.5, 0.1103], ["Ga", 0.1667, 0.8333, 0.1103], ["Ga", 0.0, 0.0, 0.1103], ["Ga", 0.1667, 0.3333, 0.1103], ["Ga", 0.3333, 0.6667, 0.1103], ["Ga", 0.3333, 0.1667, 0.1103], ["Ga", 0.5, 0.5, 0.1103], ["Ga", 0.6667, 0.8333, 0.1103], ["Ga", 0.5, 0.0, 0.1103], ["Ga", 0.6667, 0.3333, 0.1103], ["Ga", 0.8333, 0.6667, 0.1103], ["Ga", 0.8333, 0.1667, 0.1103], ["N", 0.1667, 0.6667, 0.1239], ["N", 0.3333, 1.0, 0.1239], ["N", 0.1667, 0.1667, 0.1239], ["N", 0.3333, 0.5, 0.1239], ["N", 0.5, 0.8333, 0.1239], ["N", 0.5, 0.3333, 0.1239], ["N", 0.6667, 0.6667, 0.1239], ["N", 0.8333, 1.0, 0.1239], ["N", 0.6667, 0.1667, 0.1239], ["N", 0.8333, 0.5, 0.1239], ["N", 0.0, 0.8333, 0.1239], ["N", 1.0, 0.3333, 0.1239], ["Ga", 0.1667, 0.6667, 0.1655], ["Ga", 0.3333, 1.0, 0.1655], ["Ga", 0.1667, 0.1667, 0.1655], ["Ga", 0.3333, 0.5, 0.1655], ["Ga", 0.5, 0.8333, 0.1655], ["Ga", 0.5, 0.3333, 0.1655], ["Ga", 0.6667, 0.6667, 0.1655], ["Ga", 0.8333, 1.0, 0.1655], ["Ga", 0.6667, 0.1667, 0.1655], ["Ga", 0.8333, 0.5, 0.1655], ["Ga", 0.0, 0.8333, 0.1655], ["Ga", 1.0, 0.3333, 0.1655], ["N", 0.0, 0.5, 0.1791], ["N", 0.1667, 0.8333, 0.1791], ["N", 0.0, 0.0, 0.1791], ["N", 0.1667, 0.3333, 0.1791], ["N", 0.3333, 0.6667, 0.1791], ["N", 0.3333, 0.1667, 0.1791], ["N", 0.5, 0.5, 0.1791], ["N", 0.6667, 0.8333, 0.1791], ["N", 0.5, 0.0, 0.1791], ["N", 0.6667, 0.3333, 0.1791], ["N", 0.8333, 0.6667, 0.1791], ["N", 0.8333, 0.1667, 0.1791], ["Ga", 0.0, 0.5, 0.2206], ["Ga", 0.1667, 0.8333, 0.2206], ["Ga", 0.0, 0.0, 0.2206], ["Ga", 0.1667, 0.3333, 0.2206], ["Ga", 0.3333, 0.6667, 0.2206], ["Ga", 0.3333, 0.1667, 0.2206], ["Ga", 0.5, 0.5, 0.2206], ["Ga", 0.6667, 0.8333, 0.2206], ["Ga", 0.5, 0.0, 0.2206], ["Ga", 0.6667, 0.3333, 0.2206], ["Ga", 0.8333, 0.6667, 0.2206], ["Ga", 0.8333, 0.1667, 0.2206], ["N", 0.1667, 0.6667, 0.2342], ["N", 0.3333, 1.0, 0.2342], ["N", 0.1667, 0.1667, 0.2342], ["N", 0.3333, 0.5, 0.2342], ["N", 0.5, 0.8333, 0.2342], ["N", 0.5, 0.3333, 0.2342], ["N", 0.6667, 0.6667, 0.2342], ["N", 0.8333, 1.0, 0.2342], ["N", 0.6667, 0.1667, 0.2342], ["N", 0.8333, 0.5, 0.2342], ["N", 0.0, 0.8333, 0.2342], ["N", 1.0, 0.3333, 0.2342], ["H", 0.3333, 1.0, 0.2559], ["H", 0.1667, 0.1667, 0.2559], ["H", 0.3333, 0.5, 0.2559], ["H", 0.5, 0.8333, 0.2559], ["H", 0.6667, 0.6667, 0.2559], ["H", 0.6667, 0.1667, 0.2559], ["H", 0.8333, 0.5, 0.2559], ["H", 0.0, 0.8333, 0.2559], ["H", 1.0, 0.3333, 0.2559], ["O", 0.4941, 0.5217, 0.6313], ["Be", 0.2773, 0.8472, 0.7825], ["Sr", 0.056, 0.1989, 0.8059], ["Be", 0.3853, 0.281, 0.8263], ["Be", 0.7448, 0.9618, 0.7942], ["O", 0.2971, 0.1542, 0.6375], ["Be", 0.5472, 0.9505, 0.7598], ["Sr", 0.4549, 0.9588, 0.8739], ["O", 0.346, 0.4729, 0.6763], ["O", 0.1421, 0.6781, 0.6788], ["Be", 0.0789, 0.0238, 0.8551], ["Be", 0.3146, 0.2873, 0.8674], ["O", 0.1684, 0.903, 0.7834], ["Sr", 0.6643, 0.9761, 0.9321], ["Be", 0.1891, 0.9813, 0.7541], ["O", 0.8908, 0.1381, 0.7086], ["Be", 0.643, 0.6442, 0.6438], ["Be", 0.5865, 0.4062, 0.7361], ["Be", 0.353, 0.1901, 0.7848], ["O", 0.6797, 0.1011, 0.7444], ["O", 0.9975, 0.8866, 0.9177], ["O", 0.8415, 0.5262, 0.6772], ["O", 0.9841, 0.5523, 0.7229], ["Be", 0.1308, 0.461, 0.9562], ["O", 0.2576, 0.1381, 0.8117], ["Be", 0.8495, 0.8792, 0.8291], ["Be", 0.9852, 0.7891, 0.7242], ["O", 0.9155, 0.7797, 0.6939], ["O", 0.5229, 0.4751, 0.9599], ["Be", 0.8833, 0.5438, 0.7484], ["Be", 0.5744, 0.234, 0.8472], ["O", 0.1407, 0.4224, 0.7814], ["Sr", 0.3018, 0.3384, 0.7282], ["Be", 0.5253, 0.3431, 0.9485], ["Sr", 0.9348, 0.7152, 0.7979], ["O", 0.5253, 0.6333, 0.857], ["Be", 0.0117, 0.2211, 0.69], ["O", 0.7845, 0.6251, 0.6335], ["O", 0.2003, 0.8016, 0.6323], ["Be", 0.5602, 0.318, 0.8858], ["Be", 0.8394, 0.3043, 0.9509], ["O", 0.1822, 0.1428, 0.8724], ["Be", 0.9636, 0.3556, 0.6477], ["Be", 0.9241, 0.9725, 0.9108], ["Be", 0.753, 0.0437, 0.7246], ["O", 0.8043, 0.1519, 0.8685], ["O", 0.3893, 0.0345, 0.9146], ["Sr", 0.1423, 0.9155, 0.6687], ["O", 0.1039, 0.5332, 0.9042], ["O", 0.6292, 0.7876, 0.9596], ["O", 0.5831, 0.1207, 0.8297], ["O", 0.4821, 0.7849, 0.8978], ["Be", 0.5402, 0.4567, 0.7869], ["O", 0.8509, 0.1729, 0.9618], ["O", 0.4587, 0.6443, 0.7168], ["Be", 0.1974, 0.848, 0.8478], ["O", 0.6987, 0.3448, 0.6339], ["O", 0.6492, 0.9155, 0.8508], ["O", 0.4448, 0.8684, 0.7307], ["O", 0.5185, 0.47, 0.7555], ["O", 0.5519, 0.0412, 0.6312], ["Be", 0.1873, 0.3593, 0.6682], ["O", 0.9857, 0.1281, 0.9181], ["Be", 0.1636, 0.1715, 0.6455], ["Be", 0.6357, 0.6428, 0.8346], ["O", 0.4089, 0.1921, 0.9602], ["Be", 0.5301, 0.8026, 0.7213], ["Sr", 0.0723, 0.3032, 0.8833], ["O", 0.1387, 0.3234, 0.9592], ["O", 0.0096, 0.0275, 0.9636], ["O", 0.6097, 0.1604, 0.6791], ["O", 0.839, 0.2105, 0.6376], ["Be", 0.9606, 0.4877, 0.9192], ["O", 0.3001, 0.6218, 0.6346], ["O", 0.9868, 0.4566, 0.9578], ["O", 0.9334, 0.0085, 0.8496], ["O", 0.4802, 0.983, 0.961], ["Sr", 0.9366, 0.7234, 0.8793], ["O", 0.8899, 0.6982, 0.7488], ["Be", 0.7748, 0.2534, 0.8854], ["O", 0.656, 0.7978, 0.6369], ["Sr", 0.4654, 0.0965, 0.723], ["O", 0.0433, 0.3618, 0.6757], ["O", 0.2654, 0.607, 0.9607], ["O", 0.0239, 0.0274, 0.6368], ["O", 0.7948, 0.7274, 0.8403], ["Be", 0.6654, 0.1781, 0.6477], ["O", 0.7794, 0.8942, 0.8963], ["O", 0.7214, 0.4092, 0.7446], ["O", 0.6782, 0.2991, 0.8717], ["O", 0.6846, 0.89, 0.7149], ["Be", 0.7359, 0.4009, 0.9256], ["O", 0.1441, 0.9056, 0.7256], ["O", 0.1382, 0.2019, 0.6807], ["O", 0.4384, 0.9808, 0.7795], ["O", 0.6385, 0.6155, 0.6785], ["Be", 0.2073, 0.98, 0.8136], ["O", 0.2478, 0.5507, 0.8566], ["Sr", 0.8328, 0.9338, 0.6731], ["O", 0.3207, 0.9265, 0.8278], ["O", 0.2238, 0.6906, 0.7806], ["Be", 0.4317, 0.0729, 0.9456], ["Sr", 0.2302, 0.6515, 0.7265], ["O", 0.7062, 0.3366, 0.9591], ["Be", 0.9936, 0.5955, 0.6918], ["Be", 0.3624, 0.5006, 0.8616], ["Be", 0.7938, 0.6386, 0.6829], ["Be", 0.5675, 0.7783, 0.8716], ["Sr", 0.7354, 0.2707, 0.7839], ["Be", 0.9929, 0.1592, 0.9508], ["Be", 0.8191, 0.5006, 0.6442], ["Sr", 0.3622, 0.6022, 0.8074], ["Sr", 0.2421, 0.7836, 0.9309], ["Be", 0.0912, 0.5321, 0.7813], ["O", 0.8873, 0.7342, 0.9651], ["O", 0.86, 0.5484, 0.9156], ["Be", 0.7163, 0.0784, 0.8376], ["Sr", 0.727, 0.6711, 0.9318], ["O", 0.2005, 0.3389, 0.634], ["O", 0.3204, 0.3718, 0.8369], ["O", 0.0941, 0.8994, 0.84], ["O", 0.3328, 0.4007, 0.8899], ["Be", 0.1519, 0.6505, 0.6462], ["Sr", 0.4073, 0.5699, 0.9275], ["Sr", 0.685, 0.7251, 0.7552], ["Be", 0.1852, 0.613, 0.8763], ["O", 0.457, 0.2649, 0.8581], ["Sr", 0.5068, 0.3303, 0.6622], ["O", 0.5805, 0.3678, 0.9162], ["O", 0.8515, 0.9063, 0.7968], ["Sr", 0.4631, 0.8452, 0.6585], ["Sr", 0.2187, 0.1238, 0.9238], ["Sr", 0.8076, 0.3142, 0.7071], ["O", 0.9403, 0.5099, 0.7799], ["O", 0.1825, 0.7546, 0.8721], ["O", 0.4921, 0.3081, 0.7992], ["O", 0.2906, 0.1426, 0.7555], ["Be", 0.0114, 0.8762, 0.9528], ["Be", 0.4585, 0.0127, 0.8112], ["Be", 0.7983, 0.9896, 0.8691], ["O", 0.6081, 0.8731, 0.7777], ["Be", 0.4896, 0.5793, 0.6911], ["O", 0.9949, 0.5044, 0.6343], ["O", 0.1613, 0.8934, 0.9623], ["O", 0.4917, 0.3228, 0.7114], ["Be", 0.3489, 0.5048, 0.6423], ["O", 0.5901, 0.5869, 0.8044], ["O", 0.8276, 0.3117, 0.9159], ["O", 0.7984, 0.1096, 0.8085]]}, "structure_after_r2scan": {"lattice_angstrom": [[9.567, 5.524, 0.0], [-9.567, 5.524, 0.0], [0.0, 0.0, 47.087]], "sites_fractional": [["Ga", 0.9998, 0.5001, 0.5941], ["Ga", 0.1719, 0.8301, 0.5957], ["Ga", 0.0001, 0.0011, 0.598], ["Ga", 0.1685, 0.3325, 0.5946], ["Ga", 0.3278, 0.6609, 0.5954], ["Ga", 0.3269, 0.1616, 0.5982], ["Ga", 0.4999, 0.5005, 0.5928], ["Ga", 0.6634, 0.8297, 0.5977], ["Ga", 0.5057, 0.0069, 0.5941], ["Ga", 0.6698, 0.3339, 0.5949], ["Ga", 0.8295, 0.6653, 0.5953], ["Ga", 0.8312, 0.1697, 0.5983], ["N", 0.1656, 0.663, 0.5807], ["N", 0.334, 0.0015, 0.5825], ["N", 0.165, 0.1646, 0.5821], ["N", 0.3318, 0.4984, 0.5808], ["N", 0.4972, 0.8309, 0.5834], ["N", 0.4976, 0.3289, 0.5834], ["N", 0.667, 0.6688, 0.581], ["N", 0.8309, 0.0005, 0.5848], ["N", 0.6729, 0.172, 0.5806], ["N", 0.8345, 0.5019, 0.5815], ["N", 0.0012, 0.8333, 0.5842], ["N", 0.0004, 0.3318, 0.5829], ["Ga", 0.1668, 0.6663, 0.54], ["Ga", 0.3334, 0.0008, 0.5411], ["Ga", 0.1667, 0.166, 0.541], ["Ga", 0.3326, 0.5, 0.54], ["Ga", 0.4999, 0.8326, 0.5413], ["Ga", 0.4991, 0.3315, 0.5412], ["Ga", 0.6673, 0.6679, 0.5402], ["Ga", 0.833, 0.0004, 0.5421], ["Ga", 0.6684, 0.1677, 0.5402], ["Ga", 0.8335, 0.5005, 0.5404], ["Ga", 0.0003, 0.8337, 0.5417], ["Ga", 0.9996, 0.3325, 0.541], ["N", 0.0, 0.5, 0.5271], ["N", 0.1667, 0.8333, 0.5271], ["N", 0.0, 0.0, 0.5271], ["N", 0.1667, 0.3333, 0.5271], ["N", 0.3333, 0.6667, 0.5271], ["N", 0.3333, 0.1667, 0.5271], ["N", 0.5, 0.5, 0.5271], ["N", 0.6667, 0.8333, 0.5271], ["N", 0.5, 0.0, 0.5271], ["N", 0.6667, 0.3333, 0.5271], ["N", 0.8333, 0.6667, 0.5271], ["N", 0.8333, 0.1667, 0.5271], ["Ga", 0.0, 0.5, 0.4856], ["Ga", 0.1667, 0.8333, 0.4856], ["Ga", 0.0, 0.0, 0.4856], ["Ga", 0.1667, 0.3333, 0.4856], ["Ga", 0.3333, 0.6667, 0.4856], ["Ga", 0.3333, 0.1667, 0.4856], ["Ga", 0.5, 0.5, 0.4856], ["Ga", 0.6667, 0.8333, 0.4856], ["Ga", 0.5, 0.0, 0.4856], ["Ga", 0.6667, 0.3333, 0.4856], ["Ga", 0.8333, 0.6667, 0.4856], ["Ga", 0.8333, 0.1667, 0.4856], ["N", 0.1667, 0.6667, 0.472], ["N", 0.3333, 1.0, 0.472], ["N", 0.1667, 0.1667, 0.472], ["N", 0.3333, 0.5, 0.472], ["N", 0.5, 0.8333, 0.472], ["N", 0.5, 0.3333, 0.472], ["N", 0.6667, 0.6667, 0.472], ["N", 0.8333, 1.0, 0.472], ["N", 0.6667, 0.1667, 0.472], ["N", 0.8333, 0.5, 0.472], ["N", 0.0, 0.8333, 0.472], ["N", 1.0, 0.3333, 0.472], ["Ga", 0.1667, 0.6667, 0.4304], ["Ga", 0.3333, 1.0, 0.4304], ["Ga", 0.1667, 0.1667, 0.4304], ["Ga", 0.3333, 0.5, 0.4304], ["Ga", 0.5, 0.8333, 0.4304], ["Ga", 0.5, 0.3333, 0.4304], ["Ga", 0.6667, 0.6667, 0.4304], ["Ga", 0.8333, 1.0, 0.4304], ["Ga", 0.6667, 0.1667, 0.4304], ["Ga", 0.8333, 0.5, 0.4304], ["Ga", 0.0, 0.8333, 0.4304], ["Ga", 1.0, 0.3333, 0.4304], ["N", 0.0, 0.5, 0.4168], ["N", 0.1667, 0.8333, 0.4168], ["N", 0.0, 0.0, 0.4168], ["N", 0.1667, 0.3333, 0.4168], ["N", 0.3333, 0.6667, 0.4168], ["N", 0.3333, 0.1667, 0.4168], ["N", 0.5, 0.5, 0.4168], ["N", 0.6667, 0.8333, 0.4168], ["N", 0.5, 0.0, 0.4168], ["N", 0.6667, 0.3333, 0.4168], ["N", 0.8333, 0.6667, 0.4168], ["N", 0.8333, 0.1667, 0.4168], ["Ga", 0.0, 0.5, 0.3752], ["Ga", 0.1667, 0.8333, 0.3752], ["Ga", 0.0, 0.0, 0.3752], ["Ga", 0.1667, 0.3333, 0.3752], ["Ga", 0.3333, 0.6667, 0.3752], ["Ga", 0.3333, 0.1667, 0.3752], ["Ga", 0.5, 0.5, 0.3752], ["Ga", 0.6667, 0.8333, 0.3752], ["Ga", 0.5, 0.0, 0.3752], ["Ga", 0.6667, 0.3333, 0.3752], ["Ga", 0.8333, 0.6667, 0.3752], ["Ga", 0.8333, 0.1667, 0.3752], ["N", 0.1667, 0.6667, 0.3616], ["N", 0.3333, 1.0, 0.3616], ["N", 0.1667, 0.1667, 0.3616], ["N", 0.3333, 0.5, 0.3616], ["N", 0.5, 0.8333, 0.3616], ["N", 0.5, 0.3333, 0.3616], ["N", 0.6667, 0.6667, 0.3616], ["N", 0.8333, 1.0, 0.3616], ["N", 0.6667, 0.1667, 0.3616], ["N", 0.8333, 0.5, 0.3616], ["N", 0.0, 0.8333, 0.3616], ["N", 1.0, 0.3333, 0.3616], ["H", 0.3333, 1.0, 0.34], ["H", 0.1667, 0.1667, 0.34], ["H", 0.3333, 0.5, 0.34], ["H", 0.5, 0.8333, 0.34], ["H", 0.6667, 0.6667, 0.34], ["H", 0.6667, 0.1667, 0.34], ["H", 0.8333, 0.5, 0.34], ["H", 0.0, 0.8333, 0.34], ["H", 1.0, 0.3333, 0.34], ["Ga", 0.9977, 0.5, 0.9995], ["Ga", 0.1656, 0.8439, 0.9997], ["Ga", 0.0015, 0.0025, 0.0021], ["Ga", 0.1684, 0.3307, 0.9996], ["Ga", 0.3274, 0.6612, 0.9991], ["Ga", 0.3447, 0.1693, 0.9997], ["Ga", 0.5066, 0.4986, 0.9991], ["Ga", 0.6611, 0.8241, 0.9977], ["Ga", 0.4987, 0.9961, 1.0], ["Ga", 0.6738, 0.3341, 0.9992], ["Ga", 0.8418, 0.6772, 0.0016], ["Ga", 0.8348, 0.1637, 0.0018], ["N", 0.1635, 0.6701, 0.0121], ["N", 0.3367, 0.0022, 0.0141], ["N", 0.1763, 0.1706, 0.0132], ["N", 0.3366, 0.4982, 0.0123], ["N", 0.4955, 0.8273, 0.0128], ["N", 0.5083, 0.3346, 0.0137], ["N", 0.6677, 0.6647, 0.0138], ["N", 0.8283, 0.9943, 0.0137], ["N", 0.6675, 0.1652, 0.0133], ["N", 0.836, 0.5033, 0.013], ["N", 0.005, 0.8412, 0.0164], ["N", 0.0032, 0.3354, 0.0139], ["Ga", 0.1661, 0.6676, 0.0544], ["Ga", 0.3335, 0.0003, 0.0551], ["Ga", 0.1687, 0.1676, 0.055], ["Ga", 0.3342, 0.4998, 0.0544], ["Ga", 0.4996, 0.8324, 0.0544], ["Ga", 0.5013, 0.3337, 0.0549], ["Ga", 0.6665, 0.6667, 0.0549], ["Ga", 0.8317, 0.9981, 0.055], ["Ga", 0.6662, 0.1664, 0.0549], ["Ga", 0.8336, 0.5004, 0.0549], ["Ga", 0.001, 0.8344, 0.0563], ["Ga", 0.0008, 0.334, 0.0552], ["N", 0.0, 0.5, 0.0687], ["N", 0.1667, 0.8333, 0.0687], ["N", 0.0, 0.0, 0.0687], ["N", 0.1667, 0.3333, 0.0687], ["N", 0.3333, 0.6667, 0.0687], ["N", 0.3333, 0.1667, 0.0687], ["N", 0.5, 0.5, 0.0687], ["N", 0.6667, 0.8333, 0.0687], ["N", 0.5, 0.0, 0.0687], ["N", 0.6667, 0.3333, 0.0687], ["N", 0.8333, 0.6667, 0.0687], ["N", 0.8333, 0.1667, 0.0687], ["Ga", 0.0, 0.5, 0.1103], ["Ga", 0.1667, 0.8333, 0.1103], ["Ga", 0.0, 0.0, 0.1103], ["Ga", 0.1667, 0.3333, 0.1103], ["Ga", 0.3333, 0.6667, 0.1103], ["Ga", 0.3333, 0.1667, 0.1103], ["Ga", 0.5, 0.5, 0.1103], ["Ga", 0.6667, 0.8333, 0.1103], ["Ga", 0.5, 0.0, 0.1103], ["Ga", 0.6667, 0.3333, 0.1103], ["Ga", 0.8333, 0.6667, 0.1103], ["Ga", 0.8333, 0.1667, 0.1103], ["N", 0.1667, 0.6667, 0.1239], ["N", 0.3333, 1.0, 0.1239], ["N", 0.1667, 0.1667, 0.1239], ["N", 0.3333, 0.5, 0.1239], ["N", 0.5, 0.8333, 0.1239], ["N", 0.5, 0.3333, 0.1239], ["N", 0.6667, 0.6667, 0.1239], ["N", 0.8333, 1.0, 0.1239], ["N", 0.6667, 0.1667, 0.1239], ["N", 0.8333, 0.5, 0.1239], ["N", 0.0, 0.8333, 0.1239], ["N", 1.0, 0.3333, 0.1239], ["Ga", 0.1667, 0.6667, 0.1655], ["Ga", 0.3333, 1.0, 0.1655], ["Ga", 0.1667, 0.1667, 0.1655], ["Ga", 0.3333, 0.5, 0.1655], ["Ga", 0.5, 0.8333, 0.1655], ["Ga", 0.5, 0.3333, 0.1655], ["Ga", 0.6667, 0.6667, 0.1655], ["Ga", 0.8333, 1.0, 0.1655], ["Ga", 0.6667, 0.1667, 0.1655], ["Ga", 0.8333, 0.5, 0.1655], ["Ga", 0.0, 0.8333, 0.1655], ["Ga", 1.0, 0.3333, 0.1655], ["N", 0.0, 0.5, 0.1791], ["N", 0.1667, 0.8333, 0.1791], ["N", 0.0, 0.0, 0.1791], ["N", 0.1667, 0.3333, 0.1791], ["N", 0.3333, 0.6667, 0.1791], ["N", 0.3333, 0.1667, 0.1791], ["N", 0.5, 0.5, 0.1791], ["N", 0.6667, 0.8333, 0.1791], ["N", 0.5, 0.0, 0.1791], ["N", 0.6667, 0.3333, 0.1791], ["N", 0.8333, 0.6667, 0.1791], ["N", 0.8333, 0.1667, 0.1791], ["Ga", 0.0, 0.5, 0.2206], ["Ga", 0.1667, 0.8333, 0.2206], ["Ga", 0.0, 0.0, 0.2206], ["Ga", 0.1667, 0.3333, 0.2206], ["Ga", 0.3333, 0.6667, 0.2206], ["Ga", 0.3333, 0.1667, 0.2206], ["Ga", 0.5, 0.5, 0.2206], ["Ga", 0.6667, 0.8333, 0.2206], ["Ga", 0.5, 0.0, 0.2206], ["Ga", 0.6667, 0.3333, 0.2206], ["Ga", 0.8333, 0.6667, 0.2206], ["Ga", 0.8333, 0.1667, 0.2206], ["N", 0.1667, 0.6667, 0.2342], ["N", 0.3333, 1.0, 0.2342], ["N", 0.1667, 0.1667, 0.2342], ["N", 0.3333, 0.5, 0.2342], ["N", 0.5, 0.8333, 0.2342], ["N", 0.5, 0.3333, 0.2342], ["N", 0.6667, 0.6667, 0.2342], ["N", 0.8333, 1.0, 0.2342], ["N", 0.6667, 0.1667, 0.2342], ["N", 0.8333, 0.5, 0.2342], ["N", 0.0, 0.8333, 0.2342], ["N", 1.0, 0.3333, 0.2342], ["H", 0.3333, 1.0, 0.2559], ["H", 0.1667, 0.1667, 0.2559], ["H", 0.3333, 0.5, 0.2559], ["H", 0.5, 0.8333, 0.2559], ["H", 0.6667, 0.6667, 0.2559], ["H", 0.6667, 0.1667, 0.2559], ["H", 0.8333, 0.5, 0.2559], ["H", 0.0, 0.8333, 0.2559], ["H", 1.0, 0.3333, 0.2559], ["O", 0.4926, 0.5201, 0.6315], ["Be", 0.2735, 0.8466, 0.7837], ["Sr", 0.0508, 0.1951, 0.805], ["Be", 0.3812, 0.2793, 0.827], ["Be", 0.7401, 0.9595, 0.7952], ["O", 0.2955, 0.1531, 0.6377], ["Be", 0.544, 0.9497, 0.7603], ["Sr", 0.4519, 0.9614, 0.8741], ["O", 0.3439, 0.4711, 0.6763], ["O", 0.1387, 0.676, 0.6793], ["Be", 0.076, 0.0223, 0.8557], ["Be", 0.3115, 0.2854, 0.8681], ["O", 0.1639, 0.9014, 0.784], ["Sr", 0.6649, 0.9801, 0.9318], ["Be", 0.1852, 0.9796, 0.7547], ["O", 0.8907, 0.137, 0.7098], ["Be", 0.6407, 0.6437, 0.6439], ["Be", 0.5825, 0.4051, 0.7365], ["Be", 0.3474, 0.1884, 0.7854], ["O", 0.6768, 0.0999, 0.7448], ["O", 0.9921, 0.8836, 0.9178], ["O", 0.838, 0.5242, 0.6774], ["O", 0.9794, 0.5493, 0.7233], ["Be", 0.1293, 0.4599, 0.9559], ["O", 0.2534, 0.1351, 0.8126], ["Be", 0.8468, 0.8774, 0.8303], ["Be", 0.9817, 0.7858, 0.7246], ["O", 0.913, 0.7778, 0.6944], ["O", 0.5207, 0.4758, 0.96], ["Be", 0.8784, 0.5409, 0.7487], ["Be", 0.5738, 0.2367, 0.8473], ["O", 0.1373, 0.4209, 0.7816], ["Sr", 0.2987, 0.3392, 0.7289], ["Be", 0.5193, 0.3433, 0.9484], ["Sr", 0.9301, 0.7136, 0.7982], ["O", 0.5208, 0.6326, 0.8577], ["Be", 0.0105, 0.2196, 0.6908], ["O", 0.7822, 0.6245, 0.6338], ["O", 0.1987, 0.8006, 0.6328], ["Be", 0.5609, 0.3206, 0.8861], ["Be", 0.8384, 0.302, 0.9514], ["O", 0.1801, 0.1406, 0.8732], ["Be", 0.9644, 0.355, 0.6478], ["Be", 0.9187, 0.9691, 0.9108], ["Be", 0.7508, 0.0421, 0.7253], ["O", 0.7983, 0.1499, 0.8691], ["O", 0.3891, 0.0381, 0.9149], ["Sr", 0.1401, 0.914, 0.6692], ["O", 0.1044, 0.5328, 0.9055], ["O", 0.6271, 0.7897, 0.9596], ["O", 0.5791, 0.1202, 0.8303], ["O", 0.4771, 0.7866, 0.8982], ["Be", 0.5368, 0.4563, 0.7876], ["O", 0.8504, 0.1715, 0.9622], ["O", 0.4549, 0.6437, 0.7167], ["Be", 0.1947, 0.8449, 0.8483], ["O", 0.6965, 0.3441, 0.6342], ["O", 0.645, 0.9145, 0.8511], ["O", 0.4435, 0.8685, 0.7309], ["O", 0.5159, 0.4699, 0.7561], ["O", 0.5528, 0.041, 0.6311], ["Be", 0.1853, 0.3574, 0.6683], ["O", 0.98, 0.1247, 0.9182], ["Be", 0.1619, 0.1701, 0.6455], ["Be", 0.6322, 0.6419, 0.8355], ["O", 0.4066, 0.1933, 0.9604], ["Be", 0.5272, 0.8018, 0.7211], ["Sr", 0.0684, 0.3009, 0.8834], ["O", 0.1367, 0.322, 0.9591], ["O", 0.0112, 0.0279, 0.9636], ["O", 0.6038, 0.1577, 0.6791], ["O", 0.8379, 0.2109, 0.6378], ["Be", 0.9608, 0.4876, 0.9206], ["O", 0.3024, 0.6229, 0.6349], ["O", 0.9855, 0.455, 0.958], ["O", 0.9309, 0.0081, 0.8504], ["O", 0.4796, 0.9849, 0.9611], ["Sr", 0.9365, 0.7193, 0.8799], ["O", 0.885, 0.6951, 0.7493], ["Be", 0.7729, 0.2547, 0.8856], ["O", 0.6539, 0.7964, 0.637], ["Sr", 0.4606, 0.0952, 0.7233], ["O", 0.0411, 0.3592, 0.6762], ["O", 0.2635, 0.6056, 0.9612], ["O", 0.0224, 0.0268, 0.637], ["O", 0.7914, 0.7258, 0.8415], ["Be", 0.6633, 0.1783, 0.6476], ["O", 0.7735, 0.8916, 0.8965], ["O", 0.7167, 0.4057, 0.7448], ["O", 0.6807, 0.3057, 0.8713], ["O", 0.6826, 0.8889, 0.7154], ["Be", 0.7348, 0.399, 0.9265], ["O", 0.1421, 0.9007, 0.7264], ["O", 0.1365, 0.2005, 0.681], ["O", 0.4353, 0.981, 0.7799], ["O", 0.6359, 0.6143, 0.6788], ["Be", 0.2026, 0.9772, 0.8142], ["O", 0.2428, 0.5471, 0.8575], ["Sr", 0.8296, 0.932, 0.6731], ["O", 0.3165, 0.9213, 0.8277], ["O", 0.2192, 0.6895, 0.7814], ["Be", 0.432, 0.0763, 0.9458], ["Sr", 0.2268, 0.6543, 0.7271], ["O", 0.7071, 0.3336, 0.9596], ["Be", 0.9898, 0.5928, 0.6922], ["Be", 0.3591, 0.4988, 0.8623], ["Be", 0.7908, 0.6375, 0.6832], ["Be", 0.5627, 0.7784, 0.8721], ["Sr", 0.7301, 0.2675, 0.7844], ["Be", 0.9907, 0.1574, 0.9509], ["Be", 0.8122, 0.4993, 0.6445], ["Sr", 0.3582, 0.6019, 0.8083], ["Sr", 0.2485, 0.7859, 0.931], ["Be", 0.0874, 0.5305, 0.7818], ["O", 0.8832, 0.7346, 0.9653], ["O", 0.8597, 0.5473, 0.9169], ["Be", 0.7119, 0.0773, 0.8381], ["Sr", 0.7246, 0.671, 0.9319], ["O", 0.1988, 0.337, 0.6342], ["O", 0.3164, 0.3695, 0.8377], ["O", 0.0918, 0.8974, 0.8409], ["O", 0.3306, 0.3991, 0.8906], ["Be", 0.1495, 0.6489, 0.6465], ["Sr", 0.405, 0.5714, 0.9277], ["Sr", 0.6809, 0.7245, 0.7557], ["Be", 0.1843, 0.6123, 0.8774], ["O", 0.4555, 0.2647, 0.8587], ["Sr", 0.5038, 0.3301, 0.6625], ["O", 0.5804, 0.3669, 0.9167], ["O", 0.8471, 0.904, 0.7979], ["Sr", 0.4597, 0.8486, 0.659], ["Sr", 0.2134, 0.1208, 0.9244], ["Sr", 0.8037, 0.3112, 0.7075], ["O", 0.9359, 0.5071, 0.7806], ["O", 0.1831, 0.7546, 0.873], ["O", 0.4867, 0.3069, 0.7997], ["O", 0.2844, 0.1412, 0.7561], ["Be", 0.0089, 0.8734, 0.9528], ["Be", 0.4556, 0.0113, 0.8116], ["Be", 0.7936, 0.9874, 0.8695], ["O", 0.6032, 0.872, 0.7786], ["Be", 0.4866, 0.5784, 0.6911], ["O", 0.9991, 0.5037, 0.6345], ["O", 0.158, 0.8882, 0.9619], ["O", 0.4867, 0.3215, 0.7118], ["Be", 0.3481, 0.5049, 0.6424], ["O", 0.5888, 0.5867, 0.8052], ["O", 0.8254, 0.3099, 0.9162], ["O", 0.7949, 0.1083, 0.8092]]}, "definitions": "The barrier for holes is the channel's valence edge less the insulator's, and that for electrons is the insulator's conduction edge less the channel's. By our own rule, the glass's valence edge passes over one filled level for every 20 anions, which in oxides usually puts it 0.2 to 0.7 eV under the highest, and with nitrogen can put it further. Its conduction edge passes over up to as many empty levels that are spread over fewer than ten atoms.", "run_times": ["r²SCAN and HSE06 on the channel's crystal (4 atoms): 11 s on 16 vCPUs (Intel Xeon).", "melt, quench and vibrations of the glass with PET-MAD, 6 runs (132 atoms): 1,200 to 2,584 s each on 4 vCPUs (AMD EPYC, Intel Xeon).", "r²SCAN relaxation of the glass in the DFT code, 6 runs (132 atoms): 157 to 358 s each on 16 vCPUs (AMD EPYC, Intel Xeon).", "levels of the glass in the DFT code, once with HSE06 and twice with dielectric-dependent PBE0, 6 runs (132 atoms): 187 to 289 s each on 16 vCPUs (AMD EPYC, Intel Xeon).", "melt and quench of the insulator on the channel with PET-MAD, 10 runs (317 atoms): 749 to 1,668 s each on 16 vCPUs (AMD EPYC, Intel Xeon).", "r²SCAN relaxation of the stack in the DFT code, 10 runs (407 atoms): 476 to 1,625 s each on 16 vCPUs (AMD EPYC, Intel Xeon)."]}